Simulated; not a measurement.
{"step": "CHNH2* → CNH2* + H*", "face": "NiSi₂(111)", "about": "Part of a network of reactions for the thermal atomic layer deposition of NiSi2 on itself. The slab was cut from the crystal at rev-vdW-DF2's lattice (a = 5.437 Å), and is 10.9 Å thick, with its lowest 50% of atoms held and Si outermost. In rev-vdW-DF2 it had the lowest surface energy of 18 endings of 9 low-index faces that aren't polar, each in its smallest cell, at chemical potentials midway between those of the film's equilibria with its two neighbouring solids. In rev-vdW-DF2's tests of this slab with Cl, CO and an adatom, a finer k-mesh than the energies' moved an energy of adsorption by up to 0.02 eV (2.5%), a wider cell (where the site was the same) by 0.009 eV (1.1%), and more held layers by 0.01 eV (1.2%), where the percentages are of those energies' mean size.", "method": "Plane-wave PAW DFT in our DFT code. rev-vdW-DF2 made the structures and vibrations, from starts that learned potentials proposed, and r²SCAN+rVV10, optB88-vdW and RPBE are single points on those structures. optB88-vdW is close kin to rev-vdW-DF2, so their agreement shows little, and RPBE has no dispersion, so it binds large fragments too weakly. A star marks what is adsorbed. Each fragment is alone in its cell on a clean face, where a film that grows is crowded and rough. Energies are electronic, with no zero-point energy unless they say so. The slab is Ni36Si72, with its lowest 54 atoms held, in a cell of 1.15 nm² by 27.5 Å, with a dipole correction. Its k-mesh is 2×2 shifted for structures and 3×3 shifted for energies, which are extrapolated from a Gaussian smearing of 0.2 eV. Each energy had a search for lower electronic states. rev-vdW-DF2's also tested for a magnet, and the other methods have spin only where it found one. Wavenumbers are with the slab held still, so by the reduced mass the stretch of a bond to one of its atoms is too low, by up to about half where that atom is much the lighter. Reactants and products are each at their lowest found, and apart, from runs that aren't among those timed here. Atoms count as bonded within 1.22 times the sum of their covalent radii plus 0.1 Å, and hollows of different stacking aren't told apart.", "search": "The learned potential PET-MAD began 18 scans and 40 guesses with the bonds half made, and refined the lowest, which it also tried at 24 other places. Another learned potential climbed from 32 copies of the lowest tops. DFT tried 2 of the lowest paths, and a lower one may exist. Moves between sites and conformers are taken to be faster than the step. One calculator jumped between all these structures, which is the likely cause of any warning on its trajectory's energy.", "known_errors": ["Against 15 barriers of small molecules on Ru, Rh, Ir and NiAl, derived from measurements (three are those of functionals that match molecular beams, one of them RPBE), the mean absolute error was 0.41 eV (46% of the mean size) in rev-vdW-DF2, 0.50 (55%) in r²SCAN+rVV10, 0.35 (39%) in optB88-vdW and 0.16 (18%) in RPBE. On average rev-vdW-DF2 put the 7 from the gas 0.56 eV (77%) too low, the 5 splittings on the surface 0.29 eV (31%) too low and the 3 recombinations 0.28 eV (22%) too high. In rev-vdW-DF2, 29 differences between them of over 0.2 eV (0.87 on average) were 58% off, and 86% had the right sign. So rev-vdW-DF2 missed our pass mark (0.2 eV and 25%, with differences under 50% off and 85% right in sign). RPBE met it. Trends between faces are barely tested. No measured case had a halogen, a precursor or a large ligand, or was on Mo or a silicide.", "A random 162 steps were searched again on PET-MAD alone, about three times as hard and from another seed. In rev-vdW-DF2 its top was over 0.1 eV lower (about 14% of a typical barrier) in 24, and that much higher in 11. Only 10 of the lower ones were converged saddles that lead to the products, and those were at most 0.5 eV lower.", "As a test of the program alone, VASP made r²SCAN+rVV10 single points on the same structures for 1099 steps of smaller fragments without spin. Its barriers differed from our DFT code's by a mean 0.004 eV (0.6% of their mean size), and by at most 0.03."], "outcome": "The top is a saddle that was converged on DFT's forces, with a negative curvature along its mode. DFT relaxations from its two sides gave the structures before and after it. Those could stop at 0.05 eV/Å, so either may be a shelf and no true minimum.", "top_above_the_reactants_eV": {"rev-vdW-DF2": 1.48, "r²SCAN+rVV10": 1.62, "optB88-vdW": 1.5, "RPBE": 1.58, "range": "0.14 eV, 9% of their mean size (0.14 eV without RPBE)"}, "reaction_energy_eV": {"rev-vdW-DF2": 0.73, "r²SCAN+rVV10": 0.84, "optB88-vdW": 0.67, "RPBE": 0.71, "range": "0.17 eV, 23% of their mean size (0.17 eV without RPBE)", "signs": "agree"}, "rates": {"about": "By transition-state theory, at kT/h over the highest in free energy of the top and the two sides, with no tunnelling, diffusion or count of equivalent paths. Where two fragments meet, a constant is per site, and is to be multiplied by both coverages. The adsorbate's atoms vibrate harmonically on a rigid slab, with imaginary modes and those under 50 cm⁻¹ raised to that, which understates the entropy of what is loosely bound.", "°C": [200, 300, 400], "forward": {"rev-vdW-DF2_zero_point_change_to_the_top_eV": -0.17, "rev-vdW-DF2_prefactor_over_the_top_at_300_°C_per_s": "2.9e+12", "log10_rate_constant_per_s": {"rev-vdW-DF2": [-1.5, 1.0, 2.7], "r²SCAN+rVV10": [-3.0, -0.2, 1.7], "optB88-vdW": [-1.8, 0.8, 2.6], "RPBE": [-2.6, 0.1, 2.0], "range": [1.5, 1.2, 1.0], "range_without_RPBE": [1.5, 1.2, 1.0]}}, "backward": {"rev-vdW-DF2_zero_point_change_to_the_top_eV": -0.06, "rev-vdW-DF2_prefactor_over_the_top_at_300_°C_per_s": "7.0e+12", "log10_rate_constant_per_s": {"rev-vdW-DF2": [5.4, 6.7, 7.6], "r²SCAN+rVV10": [5.1, 6.5, 7.5], "optB88-vdW": [4.5, 6.0, 7.0], "RPBE": [4.2, 5.7, 6.8], "range": [1.2, 1.0, 0.8], "range_without_RPBE": [0.9, 0.7, 0.6]}}}, "in_rev-vdW-DF2": {"apart": {"CHNH2*": "C to 1 Si", "CNH2*": "C to 1 Ni and 2 Si", "H*": "H to 1 Si"}, "along_the_path": {"before": {"eV_against_the_top_on_the_structures_mesh": -1.53, "parting_C1–H2_Å": 1.1, "bonded": "C to 1 Si"}, "top": {"eV_against_the_top_on_the_structures_mesh": 0.0, "parting_C1–H2_Å": 1.65, "bonded": "C to 1 Ni and 1 Si; H to 1 Si"}, "after": {"eV_against_the_top_on_the_structures_mesh": -0.79, "parting_C1–H2_Å": 2.95, "bonded": "C to 1 Ni and 1 Si; H to 1 Si"}}, "at_the_top": {"bonds_to_the_slab_Å": {"C1–Si(s)": [1.88], "C1–Ni(s)": [2.0], "H2–Si(s)": [1.63]}, "own_bonds_Å": {"C1–N3": 1.35, "N3–H4": 1.02, "N3–H5": 1.02}, "bader_charge_e": -1.06, "bader_charges_e": {"C1": -0.32, "H2": -0.4, "N3": -1.12, "H4": 0.39, "H5": 0.39}, "work_function_eV": {"clean": 4.74, "with_it": 4.12}, "d_band_centre_of_the_bonded_atoms_when_clean_eV": -2.67, "largest_move_of_a_slab_atom_Å": 0.15, "wavenumbers_cm-1": "933i 124 179 311 392 415 436 494 753 1107 1305 1505 1571 3360 3479", "structure_Å": "C1 0.00 0.00 1.14; H2 -0.13 1.64 1.35; N3 0.54 -0.47 2.28; H4 1.54 -0.39 2.47; H5 -0.05 -0.68 3.08; Ni(s) 0.71 0.19 -0.72; Si(s) -1.36 -0.77 0.10; Si(s) 0.52 2.44 0.09"}}, "run_times": ["a search for a fragment's poses with the learned potential PET-MAD (113 atoms): 513 s on 16 vCPUs (Intel Xeon).", "a search for a step's saddles with the learned potential PET-MAD (113 atoms): 1,645 s on 16 vCPUs (Intel Xeon).", "rev-vdW-DF2 search for a saddle and its ends in our DFT code, with the learned potential PET-MAD choosing the steps (113 atoms): 1,819 s on 16 vCPUs (Intel Xeon).", "rev-vdW-DF2 relaxation of a slab in our DFT code (108 atoms): 33 s on 16 vCPUs (AMD EPYC).", "rev-vdW-DF2 single point on a slab in our DFT code, with a search for lower electronic states, 3 runs (108 to 113 atoms): 26 to 305 s each on 16 vCPUs (AMD EPYC).", "r²SCAN+rVV10 single point on a slab in our DFT code, with a search for lower electronic states, 2 runs (108 to 113 atoms): 128 to 189 s each on 16 vCPUs (AMD EPYC).", "optB88-vdW single point on a slab in our DFT code, with a search for lower electronic states, 2 runs (108 to 113 atoms): 47 to 160 s each on 16 vCPUs (AMD EPYC, Intel Xeon).", "RPBE single point on a slab in our DFT code, with a search for lower electronic states, 2 runs (108 to 113 atoms): 45 to 61 s each on 16 vCPUs (AMD EPYC, Intel Xeon).", "searches for saddles and their ends with a learned potential, and not DFT (113 atoms): 19 s on one shared H100.", "rev-vdW-DF2 force constants of an adsorbate by finite differences in our DFT code (113 atoms): 480 s on 16 vCPUs (AMD EPYC)."]}